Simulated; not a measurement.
{"reaction": "AlH3(NMe3) + H2O → AlH2(OH)(NMe3) + H2", "what": "Exchange of H in trihydrido(trimethylamine)aluminium with H2O, in the gas", "ligands": {"NMe3": "trimethylamine", "OH": "hydroxo"}, "about": "Each species is calculated as one uncharged molecule in vacuum, in its lowest form found, whatever its form in a real solid, liquid or vapour. Molecules are chosen to fill series, and some have never been made.", "series": ["Exchange of H in AlH3(NMe3) with a co-reactant, in the gas"], "method": {"program": "The DFT code, in Gaussian basis sets, with all electrons and scalar relativity (X2C).", "structures": "Shapes, conformers and spins were searched with the learned potential OrbMol-v2. The lowest few of each spin were then relaxed in PBE0-D3(BJ), which also gave the harmonic vibrations. That used x2c-TZVPPall on C and H, and the energies' basis on other atoms.", "energies": "Single points on those structures, each with a search for lower electronic states, in x2c-TZVPPall (quadruple zeta from K on) with added diffuse functions, and with no counterpoise correction. Open shells are unrestricted, and so is a singlet where that lowers it. Each species has the spin that is lowest in ωB97M-V, which is the main method. ωB97M(2) is a double hybrid.", "CCSD(T)": "On restricted Hartree–Fock orbitals, in x2c-TZVPPall, plus MP2's change on going to x2c-QZVPPall with added diffuse functions. Hf to Hg instead have cc-pwCVTZ-PP and cc-pwCVQZ-PP, with core potentials. The valence is correlated, with any shells just under it, and the rest is frozen. It isn't extrapolated to a complete basis.", "thermal_terms": "An ideal gas at 1 bar, of rigid rotors with PBE0-D3(BJ)'s unscaled harmonic vibrations. The entropy of modes under about 100 cm⁻¹ is damped by Grimme's formula. Only one conformer counts, so entropies and free energies of floppy molecules are rough. All the methods share these terms, and the spin–orbit shift.", "charges_and_bond_orders": "Intrinsic charges and spin populations come from the DFT code's own form of intrinsic atomic orbitals, and bond orders are Wiberg–Mayer indices in similar orbitals.", "spin_orbit_coupling": "Only degenerate radicals' first-order lowering is counted, from their PBE0 orbitals, or for a free atom from the DFT code's built-in PBE atom."}, "check_against_measurements": "This reaction counts as unchecked, as the check had too few cases like it. On 30 measured exchange enthalpies (nearly all the mean, per ligand, of replacing all of a centre's halides, methyls or hydrides with HF or water), ωB97M-V is off by a mean of 5 kJ/mol (11%), and passes the marks that were set beforehand.", "check_of_the_search": "Of 139 random reactions that were searched again, with 2.5 times the effort and other random starts, 0 of 263 species and 2 of 32 saddles came out over 4 kJ/mol lower. The largest fall in a barrier was 41 kJ/mol (13%). The reaction enthalpies moved by a mean of 0.1 kJ/mol (0.04%). That leaves out 1 whose repeat hadn't ended.", "products_less_reactants": {"enthalpy_at_298_K_kJ_per_mol": {"ωB97M-V": -120.1, "PBE0-D3(BJ)": -112.2, "r²SCAN-D4": -126.4, "ωB97M(2)": -119.6, "CCSD(T)": -123.0}, "agreement": "The 5 values agree on its sign. They span 14 kJ/mol, or 12% of ωB97M-V's.", "its_parts_kJ_per_mol": {"ωB97M-V electronic energy": -111.0, "spin–orbit shift": 0.0, "PBE0-D3(BJ) zero-point energy": -11.7, "heating to 298 K": 2.6}, "PBE0-D3(BJ)_entropy_at_298_K_J_per_mol_K": -13, "ωB97M-V_Gibbs_energy_at_1_bar_kJ_per_mol": {"298 K": -116, "500 K": -114, "700 K": -112}, "D3(BJ)_dispersion's_part_of_PBE0's_value_kJ_per_mol": -2.6}, "barrier": {"path": "One step, in the reactant's spin, in which one molecule of the co-reactant binds to the centre, and passes a hydrogen to the leaving ligand's donor atom. No other mechanism was searched, and one may be faster. Any complex of the two reactants isn't calculated here. Where a Lewis acid meets a base such as NH3 or H2O, the barrier from their complex can be higher by 100 kJ/mol or more.", "search": "It's the lowest found in 24 tries with the learned potential OrbMol-v2, refined in PBE0-D3(BJ). Only the potential's own saddle, which lies close by, was followed downhill to both sides.", "check_against_measurements": "This kind of step is unchecked, as the check had no such case. A check on 9 measured activation energies (of β-hydride elimination from alkyls of B, Al and Ga, and of the decay of SiH4, Si2H6 and GeH4) missed its marks, as only 5 gave a saddle in PBE0. With ωB97M-V added for such saddles, 9 of the same cases give one, and ωB97M-V is off by a mean of 10 kJ/mol (6.3%), and most on Si2H6, whose saddle lies under its products. Its changes between like molecules are 83% off, and too few are clear for a verdict.", "from_the_separate_reactants_to_the_saddle_without_tunnelling": {"enthalpy_at_298_K_kJ_per_mol": {"ωB97M-V": 29.6, "PBE0-D3(BJ)": 21.8, "r²SCAN-D4": 11.9, "ωB97M(2)": 34.4, "CCSD(T)": 34.8}, "agreement": "The 5 values agree on its sign. They span 23 kJ/mol, or 78% of ωB97M-V's.", "its_parts_kJ_per_mol": {"ωB97M-V electronic energy": 35.6, "spin–orbit shift": 0.0, "PBE0-D3(BJ) zero-point energy": -0.3, "heating to 298 K": -5.7}, "PBE0-D3(BJ)_entropy_at_298_K_J_per_mol_K": -141, "ωB97M-V_Gibbs_energy_at_1_bar_kJ_per_mol": {"298 K": 72, "500 K": 101, "700 K": 129}, "D3(BJ)_dispersion's_part_of_PBE0's_value_kJ_per_mol": -6.1}, "saddle_in_PBE0-D3(BJ)": {"imaginary_wavenumber_cm⁻¹": 1090, "breaking": [{"bond": "O–H", "length_Å": 1.247, "order": 0.36}, {"bond": "Al–H", "length_Å": 1.882, "order": 0.32}], "forming": [{"bond": "H–H", "length_Å": 1.011, "order": 0.42}, {"bond": "Al–O", "length_Å": 1.913, "order": 0.4}], "moving_hydrogen's_intrinsic_charge_e": 0.26, "centre's_intrinsic_charge_e": 0.78, "atoms_Å": "Al 0.000 0.000 0.000; H -0.027 1.183 -1.084; H 1.688 -0.682 0.476; H -1.240 -0.512 0.862; C -0.570 2.311 1.640; N 0.553 1.378 1.536; C 0.739 0.680 2.808; C 1.770 2.103 1.173; H -0.714 2.807 0.681; H -0.380 3.062 2.414; H -1.474 1.756 1.888; H 0.953 1.390 3.614; H -0.166 0.123 3.045; H 1.568 -0.021 2.716; H 1.621 2.592 0.211; H 2.016 2.856 1.930; H 2.597 1.399 1.086; O 0.424 -1.511 -1.094; H 1.349 -1.222 -0.309; H 0.643 -1.315 -2.007"}}, "rates": {"method": "Transition-state theory for this one path, with no tunnelling or recrossing, for a free precursor molecule in 100 Pa of the co-reactant. It's capped where the step or its reverse would outrun the collisions of hard spheres 5 Å across. Where the two bind by over about 90 kJ/mol, most of the precursor can be held as their complex, and reacts more slowly than this. It's the forward rate alone, in the high-pressure limit, so a small molecule at a reactor's pressure can be far slower, and a surface far faster. The rates aren't checked against measurements, and an error of 10 kJ/mol changes one 8-fold at 300 °C. The methods share their entropies, whose error can be tenfold too, and isn't in the spread.", "200 °C": {"log10_of_the_rate_per_s": {"ωB97M-V": -0.7, "PBE0-D3(BJ)": 0.2, "r²SCAN-D4": 1.3, "ωB97M(2)": -1.2, "CCSD(T)": -1.3}, "spread_across_methods_in_powers_of_ten": 2.5, "in_ωB97M-V": {"set_by": "the saddle", "ΔH_kJ_per_mol": 29, "log10_of_the_prefactor_of_exp(−ΔH/RT)_per_s": 2.6}}, "300 °C": {"log10_of_the_rate_per_s": {"ωB97M-V": 0.0, "PBE0-D3(BJ)": 0.7, "r²SCAN-D4": 1.6, "ωB97M(2)": -0.5, "CCSD(T)": -0.5}, "spread_across_methods_in_powers_of_ten": 2.1, "in_ωB97M-V": {"set_by": "the saddle", "ΔH_kJ_per_mol": 30, "log10_of_the_prefactor_of_exp(−ΔH/RT)_per_s": 2.7}}, "400 °C": {"log10_of_the_rate_per_s": {"ωB97M-V": 0.4, "PBE0-D3(BJ)": 1.0, "r²SCAN-D4": 1.8, "ωB97M(2)": 0.0, "CCSD(T)": 0.0}, "spread_across_methods_in_powers_of_ten": 1.8, "in_ωB97M-V": {"set_by": "the saddle", "ΔH_kJ_per_mol": 30, "log10_of_the_prefactor_of_exp(−ΔH/RT)_per_s": 2.8}}}, "species": [{"species": "AlH3(NMe3)", "name": "trihydrido(trimethylamine)aluminium", "formula": "C3H12AlN", "spin": "singlet", "starts_relaxed": {"by the learned potential": 32, "by DFT, until clearly higher": 1}, "in_PBE0-D3(BJ)": {"bonds_to_the_centre": [{"ligand": "H", "count": 3, "distances_Å": {"Al–H": 1.604}, "bond_order": 0.91, "relaxed_force_constant_N_per_m": 191, "ligand's_intrinsic_charge_e": -0.26}, {"ligand": "NMe3", "count": 1, "distances_Å": {"Al–N": 2.051}, "bond_order": 0.41, "relaxed_force_constant_N_per_m": 120, "ligand's_intrinsic_charge_e": 0.27}], "angles_degrees": {"H–Al–H": [117], "H–Al–N": [100]}, "centre's_charge_e": {"intrinsic": 0.51, "Bader": 2.27}, "dipole_moment_D": 5.13, "highest_filled_level_eV": -7.35, "orbital_gap_eV": 6.91, "zero_point_energy_kJ_per_mol": 377.9, "entropy_at_298_K_J_per_mol_K": 344, "strongest_harmonic_infrared_bands_[cm⁻¹,km/mol]": [[761, 884], [1500, 46], [1825, 623], [1844, 48], [3034, 98]], "atoms_Å": "Al 0.000 0.000 0.000; H -0.174 0.945 -1.284; H 1.366 -0.833 0.115; H -1.328 -0.677 0.594; C -0.821 2.321 1.496; N 0.338 1.425 1.436; C 0.528 0.757 2.728; C 1.543 2.181 1.077; H -0.963 2.790 0.523; H -0.671 3.095 2.257; H -1.710 1.741 1.739; H 0.712 1.493 3.518; H -0.365 0.181 2.967; H 1.376 0.077 2.659; H 1.395 2.650 0.105; H 1.751 2.952 1.827; H 2.389 1.498 1.013"}}, {"species": "H2O", "name": "water", "formula": "H2O", "smiles": "O", "spin": "singlet"}, {"species": "AlH2(OH)(NMe3)", "name": "dihydrido(hydroxo)(trimethylamine)aluminium", "formula": "C3H12AlNO", "spin": "singlet", "starts_relaxed": {"by the learned potential": 48, "by DFT, until clearly higher": 1}, "in_PBE0-D3(BJ)": {"bonds_to_the_centre": [{"ligand": "H", "count": 2, "distances_Å": {"Al–H": 1.601}, "bond_order": 0.86, "relaxed_force_constant_N_per_m": 192, "ligand's_intrinsic_charge_e": -0.28}, {"ligand": "OH", "count": 1, "distances_Å": {"Al–O": 1.735}, "bond_order": 0.71, "relaxed_force_constant_N_per_m": 328, "ligand's_intrinsic_charge_e": -0.55}, {"ligand": "NMe3", "count": 1, "distances_Å": {"Al–N": 2.043}, "bond_order": 0.38, "relaxed_force_constant_N_per_m": 116, "ligand's_intrinsic_charge_e": 0.26}], "angles_degrees": {"H–Al–H": [119], "H–Al–N": [99, 102], "H–Al–O": [116, 117], "N–Al–O": [99]}, "centre's_charge_e": {"intrinsic": 0.87, "Bader": 2.37}, "dipole_moment_D": 4.4, "highest_filled_level_eV": -7.09, "orbital_gap_eV": 6.73, "zero_point_energy_kJ_per_mol": 396.5, "entropy_at_298_K_J_per_mol_K": 389, "strongest_harmonic_infrared_bands_[cm⁻¹,km/mol]": [[667, 213], [714, 195], [753, 232], [800, 185], [1822, 312]], "atoms_Å": "Al 0.000 0.000 0.000; H 0.612 -0.599 -1.352; H -1.452 0.683 -0.050; O 1.141 0.673 1.120; H 1.047 1.559 1.458; C -1.317 -2.546 0.162; N -0.403 -1.746 0.981; C -1.014 -1.441 2.279; C 0.866 -2.460 1.177; H -1.539 -3.500 0.651; H -0.857 -2.734 -0.808; H -2.243 -1.992 0.011; H -1.941 -0.892 2.119; H -1.225 -2.363 2.830; H -0.329 -0.818 2.852; H 0.696 -3.401 1.710; H 1.313 -2.666 0.205; H 1.542 -1.826 1.748"}}, {"species": "H2", "name": "hydrogen", "formula": "H2", "smiles": "[H][H]", "spin": "singlet"}], "run_times": ["search over shapes, conformers and spins, with the learned potential OrbMol-v2, 4 runs (2 to 18 atoms): 10 to 152 s each on 4 vCPUs (AMD EPYC).", "PBE0-D3(BJ) relaxations and vibrations, in the DFT code, 2 runs (17 to 18 atoms): 55 to 88 s each on 8 vCPUs (AMD EPYC).", "single points in four functionals, with PBE0's charges and bond orders, in the DFT code, 3 runs (17 to 20 atoms): 51 to 90 s each on 8 vCPUs (AMD EPYC, Intel Xeon).", "PBE0-D3(BJ) relaxations and vibrations, in the DFT code, 2 runs (2 to 3 atoms): 3 to 7 s each on 4 vCPUs (AMD EPYC).", "single points in four functionals, with PBE0's charges and bond orders, in the DFT code, 2 runs (2 to 3 atoms): 10 to 13 s each on 4 vCPUs (AMD EPYC).", "CCSD(T) in a triple-zeta basis, and MP2 in a quadruple-zeta one, in the DFT code, 3 runs (17 to 20 atoms): 55 to 258 s each on 16 vCPUs (AMD EPYC, Intel Xeon).", "CCSD(T) in a triple-zeta basis, and MP2 in a quadruple-zeta one, in the DFT code, 2 runs (2 to 3 atoms): 3 s each on 4 vCPUs (AMD EPYC).", "search for the saddle point, with the learned potential OrbMol-v2 (20 atoms): 158 s on 4 vCPUs (Intel Xeon).", "PBE0-D3(BJ) saddle search and vibrations, in the DFT code (20 atoms): 74 s on 8 vCPUs (AMD EPYC)."]}